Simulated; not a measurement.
{"step": "SiBr2Cl2* → SiBr2Cl* + Cl*", "face": "HfSi(210)", "about": "Part of a network of reactions for the thermal atomic layer deposition of HfSi on itself. The slab was cut from the crystal at rev-vdW-DF2's lattice (a = 6.878, b = 3.778, c = 5.234 Å), and is 6.0 Å thick, with its lowest 42% of atoms held and Si outermost. In rev-vdW-DF2 it had the lowest surface energy of 39 endings of 9 low-index faces that aren't polar, each in its smallest cell, at chemical potentials midway between those of the film's equilibria with its two neighbouring solids. In rev-vdW-DF2's tests of this slab with Cl, CO and an adatom, a finer k-mesh than the energies' moved an energy of adsorption by up to 0.004 eV (0.2%), a wider cell (where the site was the same) by 0.009 eV (0.5%), and more held layers by 0.07 eV (4.1%), where the percentages are of those energies' mean size.", "method": "Plane-wave PAW DFT in our DFT code. rev-vdW-DF2 made the structures and vibrations, from starts that learned potentials proposed, and r²SCAN+rVV10, optB88-vdW and RPBE are single points on those structures. optB88-vdW is close kin to rev-vdW-DF2, so their agreement shows little, and RPBE has no dispersion, so it binds large fragments too weakly. A star marks what is adsorbed. Each fragment is alone in its cell on a clean face, where a film that grows is crowded and rough. Energies are electronic, with no zero-point energy unless they say so. The slab is Hf24Si24, with its lowest 20 atoms held, in a cell of 1.07 nm² by 25 Å, with a dipole correction. Its k-mesh is 2×2 shifted for structures and 3×3 for energies, which are extrapolated from a Gaussian smearing of 0.2 eV. Each energy had a search for lower electronic states. rev-vdW-DF2's also tested for a magnet, and the other methods have spin only where it found one. Wavenumbers are with the slab held still, so by the reduced mass the stretch of a bond to one of its atoms is too low, by up to about half where that atom is much the lighter. Reactants and products are each at their lowest found, and apart, from runs that aren't among those timed here. For a metal complex that any cycle doses, a whole silane, H2, O2, O3 and N2O, that is only among the forms in which it lands from the gas. Free molecules and solids were relaxed in rev-vdW-DF2 too, in cells and meshes of their own, and each method has one cutoff for them and the slab. Atoms count as bonded within 1.22 times the sum of their covalent radii plus 0.1 Å, and hollows of different stacking aren't told apart.", "search": "The learned potential PET-MAD began 36 scans and 80 guesses with the bonds half made, and refined the lowest. Another learned potential climbed from 32 copies of the lowest tops. DFT tried 3 of the lowest paths, and a lower one may exist. Moves between sites and conformers are taken to be faster than the step. One calculator jumped between all these structures, which is the likely cause of any warning on its trajectory's energy.", "known_errors": ["Against 15 barriers of small molecules on Ru, Rh, Ir and NiAl, derived from measurements (three are those of functionals that match molecular beams, one of them RPBE), the mean absolute error was 0.41 eV (46% of the mean size) in rev-vdW-DF2, 0.50 (55%) in r²SCAN+rVV10, 0.35 (39%) in optB88-vdW and 0.16 (18%) in RPBE. On average rev-vdW-DF2 put the 7 from the gas 0.56 eV (77%) too low, the 5 splittings on the surface 0.29 eV (31%) too low and the 3 recombinations 0.28 eV (22%) too high. In rev-vdW-DF2, 29 differences between them of over 0.2 eV (0.87 on average) were 58% off, and 86% had the right sign. So rev-vdW-DF2 missed our pass mark (0.2 eV and 25%, with differences under 50% off and 85% right in sign). RPBE met it. Trends between faces are barely tested. No measured case had a halogen, a precursor or a large ligand, or was on Mo or a silicide.", "A random 162 steps were searched again on PET-MAD alone, about three times as hard and from another seed. In rev-vdW-DF2 its top was over 0.1 eV lower (about 14% of a typical barrier) in 24, and that much higher in 11. Only 10 of the lower ones were converged saddles that lead to the products, and those were at most 0.5 eV lower.", "As a test of the program alone, VASP made r²SCAN+rVV10 single points on the same structures for 1099 steps of smaller fragments without spin. Its barriers differed from our DFT code's by a mean 0.004 eV (0.6% of their mean size), and by at most 0.03."], "outcome": "The top is a saddle that was converged on DFT's forces, with a negative curvature along its mode. DFT relaxations from its two sides gave the structures before and after it. Those could stop at 0.05 eV/Å, so either may be a shelf and no true minimum. The saddle's mode hardly changes the reacting Si–Cl distance, so it's mainly another motion, such as a turn, a slide or an approach to the slab.", "top_above_the_reactants_eV": {"rev-vdW-DF2": 0.27, "r²SCAN+rVV10": 0.38, "optB88-vdW": 0.28, "RPBE": 0.39, "range": "0.12 eV, 36% of their mean size (0.11 eV without RPBE)"}, "top_above_the_free_molecule_eV": {"rev-vdW-DF2": -0.57, "r²SCAN+rVV10": -0.46, "optB88-vdW": -0.64, "RPBE": 0.52, "range": "1.16 eV, 212% of their mean size (0.18 eV without RPBE)", "signs": "differ, but only by RPBE's"}, "reaction_energy_eV": {"rev-vdW-DF2": -2.34, "r²SCAN+rVV10": -2.28, "optB88-vdW": -2.38, "RPBE": -2.03, "range": "0.35 eV, 16% of their mean size (0.10 eV without RPBE)", "signs": "agree"}, "rates": {"about": "By transition-state theory, at kT/h over the highest in free energy of the top and the two sides, with no tunnelling, diffusion or count of equivalent paths. Where two fragments meet, a constant is per site, and is to be multiplied by both coverages. The adsorbate's atoms vibrate harmonically on a rigid slab, with imaginary modes and those under 50 cm⁻¹ raised to that, which understates the entropy of what is loosely bound.", "°C": [200, 300, 400], "forward": {"rev-vdW-DF2_zero_point_change_to_the_top_eV": -0.02, "rev-vdW-DF2_prefactor_over_the_top_at_300_°C_per_s": "2.7e+12", "log10_rate_constant_per_s": {"rev-vdW-DF2": [9.8, 10.3, 10.6], "r²SCAN+rVV10": [8.6, 9.3, 9.8], "optB88-vdW": [9.7, 10.2, 10.5], "RPBE": [8.5, 9.2, 9.7], "range": [1.3, 1.1, 0.9], "range_without_RPBE": [1.2, 1.0, 0.8]}}, "backward": {"rev-vdW-DF2_zero_point_change_to_the_top_eV": 0.01, "rev-vdW-DF2_prefactor_over_the_top_at_300_°C_per_s": "1.6e+12", "log10_rate_constant_per_s": {"rev-vdW-DF2": [-15.7, -10.8, -7.4], "r²SCAN+rVV10": [-16.2, -11.3, -7.8], "optB88-vdW": [-16.2, -11.2, -7.8], "RPBE": [-13.7, -9.2, -6.0], "range": [2.5, 2.1, 1.8], "range_without_RPBE": [0.5, 0.5, 0.4]}}, "from_the_gas": {"about": "Of an ideal gas that is trapped at every collision, and then either leaves or takes this step, on 15 sites a nm².", "collisions_per_site_and_s_at_10_Pa": [5000.0, 4600.0, 4200.0], "log10_chance_per_collision": {"rev-vdW-DF2": [0.0, -0.2, -0.4], "r²SCAN+rVV10": [-0.3, -0.7, -1.1], "optB88-vdW": [0.0, 0.0, -0.2], "RPBE": [-10.4, -9.2, -8.4], "range": [10.4, 9.2, 8.2], "range_without_RPBE": [0.3, 0.7, 0.9]}}}, "in_rev-vdW-DF2": {"apart": {"SiBr2Cl2*": "Br to 1 Hf (×2)", "Cl*": "Cl to 1 Hf", "SiBr2Cl*": "Si to 1 Hf; Br to 1 Hf (×2)"}, "along_the_path": {"before": {"eV_against_the_top_on_the_structures_mesh": -0.18, "parting_Si2–Cl3_Å": 2.04, "bonded": "Cl to 1 Hf; Br to 1 Hf"}, "top": {"eV_against_the_top_on_the_structures_mesh": 0.0, "parting_Si2–Cl3_Å": 2.09, "bonded": "Cl to 1 Hf; Br to 1 Hf"}, "after": {"eV_against_the_top_on_the_structures_mesh": -1.48, "parting_Si2–Cl3_Å": 3.64, "bonded": "Cl to 1 Hf (×2); Si to 1 Si; Br to 1 Hf"}}, "at_the_top": {"bonds_to_the_slab_Å": {"Cl1–Hf(s)": [2.66], "Br4–Hf(s)": [2.9]}, "own_bonds_Å": {"Cl1–Si2": 2.17, "Si2–Cl3": 2.09, "Si2–Br4": 2.36, "Si2–Br5": 2.25}, "bader_charge_e": -0.43, "bader_charges_e": {"Cl1": -0.73, "Si2": 2.18, "Cl3": -0.72, "Br4": -0.55, "Br5": -0.62}, "work_function_eV": {"clean": 4.4, "with_it": 4.64}, "d_band_centre_of_the_bonded_atoms_when_clean_eV": 1.42, "largest_move_of_a_slab_atom_Å": 0.09, "wavenumbers_cm-1": "66i 27 30 35 43 68 93 110 119 146 188 207 367 401 493", "structure_Å": "Cl1 0.00 0.00 2.30; Si2 2.06 0.26 2.95; Cl3 2.60 2.25 3.28; Br4 3.41 -1.47 2.07; Br5 1.86 -0.49 5.07; Hf(s) 0.13 -0.02 -0.35; Hf(s) 3.16 -1.41 -0.82"}}, "notes": ["SiBr2Cl2* is taken as it lands from the gas, with no full bond from its Si to the slab. A form with one may be much lower, and may be the one in which it lands on another face.", "In RPBE the reactant lies above the free molecule at this structure, so that method's rates here mean little."], "run_times": ["a search for a fragment's poses with the learned potential PET-MAD (53 atoms): 382 s on 16 vCPUs (Intel Xeon).", "a search for a step's saddles with the learned potential PET-MAD (53 atoms): 2,322 s on 16 vCPUs (AMD EPYC).", "rev-vdW-DF2 search for a saddle and its ends in our DFT code, with the learned potential PET-MAD choosing the steps, 2 runs (53 atoms): 596 to 702 s each on 16 vCPUs (AMD EPYC, Intel Xeon).", "rev-vdW-DF2 relaxation of a slab in our DFT code (48 atoms): 69 s on 16 vCPUs (Intel Xeon).", "rev-vdW-DF2 single point on a slab in our DFT code, with a search for lower electronic states, 3 runs (48 to 53 atoms): 46 to 312 s each on 16 vCPUs (AMD EPYC, Intel Xeon).", "r²SCAN+rVV10 single point on a slab in our DFT code, with a search for lower electronic states, 2 runs (48 to 53 atoms): 94 to 156 s each on 16 vCPUs (AMD EPYC, Intel Xeon).", "optB88-vdW single point on a slab in our DFT code, with a search for lower electronic states, 2 runs (48 to 53 atoms): 47 to 55 s each on 16 vCPUs (AMD EPYC, Intel Xeon).", "RPBE single point on a slab in our DFT code, with a search for lower electronic states, 2 runs (48 to 53 atoms): 33 to 70 s each on 16 vCPUs (AMD EPYC, Intel Xeon).", "searches for saddles and their ends with a learned potential, and not DFT (53 atoms): 11 s on one shared H100.", "rev-vdW-DF2 force constants of an adsorbate by finite differences in our DFT code (53 atoms): 348 s on 16 vCPUs (AMD EPYC)."]}